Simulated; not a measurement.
{"formula": "Mg2Zn3SeS4", "space_group": "I-4m2", "property": "point defect", "of": {"defect": "N on Se's site"}, "method": {"name": "HSE06 supercell at one k-point, with the atoms held where r²SCAN left them after a search in PBEsol, and corrected for its size", "program": "VASP 6.6.1, with our DFT code for the band gap and the permittivities, and pydefect 0.10.1 for the correction", "known_error": "Only two deep acceptors' levels were checked, which were 0.06 and 0.13 eV deeper than measured; it binds localised holes less deeply than our study in r²SCAN, by up to 2 eV in the widest gaps."}, "notes": ["Charges from +1 to −1 were calculated, in a supercell of 90 atoms whose images lie 11.7 Å apart. There, at one mean-value k-point, away from Γ, VASP relaxed nine defect structures with PBEsol, and then, with r²SCAN, the best at each charge that the defect held. A relaxation stops, often at its first step in the second functional, once it is predicted to gain under 4 meV more in the first or 8 meV in the second, and that gain is counted. One that runs out of steps may have up to 50 meV left. The size correction (after Kumagai and Oba) uses a static permittivity of 7.5 to 7.9 by axis.", "Only the nearest neighbours are listed, so longer bonds may be left out.", "The remaining notes are on the crystal's structure and ground state.", "The gap in r²SCAN is typically 20 to 30% too narrow, by our tests."], "caution": "Some of these results are doubtful; see the notes after them.", "structure": {"cell": {"a": 3.917, "c": 27.898}, "sites": [["Mg", "4e", 0, 0, 0.1925], ["Zn", "2a", 0, 0, 0], ["Zn", "4e", 0, 0, 0.4066], ["Se", "2c", 0, 0.5, 0.25], ["S", "4f", 0, 0.5, 0.0467], ["S", "4f", 0, 0.5, 0.6403]], "relaxed_in": "r²SCAN", "starting_structure": "a calculated one, made by putting other elements into a structure from the Materials Project or the Crystallography Open Database and relaxing it with the learned potential PET-OMat"}, "values": {"host_band_gap_eV": 3.53, "stable_charges": [0, -1], "further_charges_may_be_stable": true, "transition_levels": [{"charges": "0/-1", "above_valence_band_eV": 0.72, "below_conduction_band_eV": 2.81}]}, "ground_state": {"method": "r²SCAN", "program": "our DFT code", "energy_above_hull_meV_per_atom": 41, "magnetic_order": "none"}, "notes_on_the_results": {"notes": ["VASP then ran HSE06 on two of the defect's structures and on the perfect cell, with the atoms held. Those are the states that were stable in r²SCAN or might become so, and the hybrid hasn't tested any other charge. The valence-band top is the perfect cell's highest level, moved by r²SCAN's step from its k-point to the true top, and the gap of 3.5 eV is HSE06's by our DFT code.", "As the Fermi level rises through the gap, the defect's charge goes from 0 to −1. (0/−1) lies 0.72 eV above the valence-band top and 2.81 eV below the conduction-band bottom. No positive state was found to be stable in the gap (but no starting structure put a second hole into the first one's distortion).", "Counting from the valence-band top, the study from r²SCAN's energies, in the same gap, has (0/−1) at 1.05 eV. That study's energy at a charge of 0 isn't plain r²SCAN's, whose self-interaction tends to spread a carrier. The trapped hole's energy is taken from its orbital, as calculated in the same structure without that carrier.", "At a charge of −1, it has 4 Mg at 2.02 Å, where Se had 4 Mg at 2.53 Å. At a charge of 0, with one unpaired electron and 82% of the atoms' spin on one N, it has 4 Mg at 2.14 Å, where Se had 4 Mg at 2.53 Å.", "With self-interaction taken out, the study in r²SCAN traps a hole 1.05 eV from the valence-band top, at a charge of 0. Methods can differ by half an eV or more on such a carrier, even on one structure.", "HSE06 often makes so wide a gap too narrow, by a few tenths of an eV or, in the widest, by over 2 eV, so levels may lie further from one edge or both than is given, and one just inside the true gap may be missed."]}, "run_times": {"this_property": ["Our DFT code, r²SCAN single point (10 atoms, 49 k-points): 7 s on 4 vCPUs (AMD EPYC).", "Our DFT code, HSE06 single point with band energies (10 atoms, 49 k-points, bands at 2 k-points): 62 s on 16 vCPUs (AMD EPYC).", "Our DFT code, r²SCAN single point with band energies (10 atoms, 144 k-points, bands at 4 k-points): 10 s on 4 vCPUs (AMD EPYC).", "Our DFT code, r²SCAN DFPT Γ-point phonons, permittivity and Born charges with their ground state (10 atoms, 81 k-points, further k-points of its own for the field's response): 51 s on 4 vCPUs (AMD EPYC 9R45).", "pydefect, finite-size charge corrections, 16 runs: 2 to 5 s each on 4 vCPUs (AMD EPYC), summing to 45 s.", "Its runs, timed or not, include those on the perfect crystal, and the semilocal search for the defect's structures."]}}